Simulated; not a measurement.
{"formula": "Mg3CdTe4", "space_group": "P-43m", "property": "point defect", "of": {"defect": "Al on Mg's site"}, "method": {"name": "DD-RSH-CAM supercell at one k-point, with the atoms relaxed from where r²SCAN+rVV10 left them after a search in PBEsol, and corrected for its size, with r²SCAN+rVV10's changes of energy in a larger supercell of 96 atoms", "program": "VASP 6.6.1, with our DFT code for the band gap and the permittivities, and pydefect 0.10.1 for the correction", "known_error": "Seventeen donors' levels were 0.19 eV from measured ones on average, but the six deeper than 0.1 eV were 0.4 off and the worst 1.7; those tests had no larger supercell and no relaxation in the hybrid."}, "notes": ["Charges from +1 to −1 were calculated, in a supercell of 48 atoms whose images lie 11.2 Å apart. There, at one mean-value k-point, away from Γ, VASP relaxed nine defect structures with PBEsol, and then, with r²SCAN+rVV10, the best at each charge that the defect held. A relaxation stops, often at its first step in the second functional, once it is predicted to gain under 4 meV more in the first or 8 meV in the second, and that gain is counted. One that runs out of steps may have up to 50 meV left. The size correction (after Kumagai and Oba) uses a static permittivity of 7.9.", "Only the nearest neighbours are listed, so longer bonds may be left out.", "The remaining notes are on the crystal's structure and ground state.", "The gap in r²SCAN+rVV10 is typically 20 to 30% too narrow, by our tests.", "With spin–orbit coupling a gap in r²SCAN+rVV10 is usually too narrow, so it needn't be nearer the real one than the gap without."], "caution": "Some of these results are doubtful; see the notes after them.", "values": {"host_band_gap_eV": 3.34, "stable_charges": [1, -1], "transition_levels": [{"charges": "+1/-1", "above_valence_band_eV": 2.99, "below_conduction_band_eV": 0.35}]}, "structure": {"cell": {"a": 6.458}, "sites": [["Mg", "3c", 0, 0.5, 0.5], ["Cd", "1a", 0, 0, 0], ["Te", "4e", 0.253, 0.253, 0.253]], "relaxed_in": "r²SCAN+rVV10", "starting_structure": "an ordered model of a disordered alloy, made by putting other elements into a structure from the Materials Project or the Crystallography Open Database and relaxing it with the learned potential PET-OMat"}, "ground_state": {"method": "r²SCAN+rVV10", "program": "our DFT code", "energy_above_hull_meV_per_atom": 2, "magnetic_order": "none"}, "notes_on_the_results": {"notes": ["VASP then relaxed the perfect cell and four of the defect's structures in DD-RSH-CAM, on the same lattice but without dispersion forces. The perfect cell's atoms moved by up to 0.02 Å, which gained 0.01 eV, and the defect's structures were given the same moves beforehand. The valence-band top is the perfect cell's highest level, moved by r²SCAN's step from its k-point to the true top. The gap of 3.34 eV is DD-RSH-CAM's by our DFT code on r²SCAN's structure, less the 0.04 eV by which relaxing narrowed it at the cell's k-point. These values leave out spin–orbit coupling, which narrows the ground state's gap by 0.26 eV. DD-RSH-CAM's share of exact exchange falls from 100% at short range to 18% at long range, which is the inverse of the crystal's electronic permittivity, and is half way between at 0.4 Å.", "With r²SCAN+rVV10, VASP also relaxed the states that are stable or nearly so in a larger supercell, of 96 atoms whose images lie 15.8 Å apart, and corrected them likewise. That changed their energies by 0.00 eV at +1, −0.03 eV at 0 and −0.04 eV at −1. DD-RSH-CAM wasn't run in that cell, and its energies at those charges are given the same changes.", "As the Fermi level rises through the gap, the defect's charge goes from +1 to −1. (+1/−1) lies 2.99 eV above the valence-band top and 0.35 eV below the conduction-band bottom. It takes more than one electron at once (negative U), and there the charge 0 lies 0.15 eV higher.", "Counting from the valence-band top, the study from r²SCAN+rVV10's energies, in HSE06's gap of 2.8 eV, has (+1/0) at 2.54 eV; (0/−1) unsettled at 2.68 eV. That puts (+1/0) 0.21 eV below HSE06's conduction-band bottom. That study's energy at a charge of 0 isn't plain r²SCAN's, whose self-interaction tends to spread a carrier. The trapped electron's energy is taken from its orbital, as calculated in the same structure without that carrier. Not all of that study's levels are settled.", "At a charge of +1, it has 4 Te at 2.64 Å, where Mg had 4 Te at 2.78 Å. At a charge of −1, it has 3 Te at 2.81 Å, 2 Mg at 3.05 Å and 1 Cd at 3.35 Å, where Mg had 4 Te at 2.78 Å (of which 1 Te is now 4.44 Å away), and lies 1.9 Å off the site.", "The defect's own relaxation in DD-RSH-CAM gained 0.01 eV at +1, 0.01 eV at 0 and 0.01 eV at −1.", "The following capture's numbers are only for information, and aren't settled, since one of its two states isn't counted as stable. At a charge of −1 the defect can capture a hole from the valence-band top, which frees 2.84 eV. The atoms then rearrange, by 11.2 amu^½ Å in mass-weighted distance, and give 0.89 eV to phonons, so the emission peaks at 1.96 eV. Of that relaxation, 0.08 eV is the correction for the cell's size, mostly for the ions' polarisation beyond it. The motion and its forces are only those within the cell. An atom moves by 1.5 Å or more, so that distance is too long if a like site lies nearer. By the forces that set off that motion, the phonons' mean energy is 20 meV, and so the Huang–Rhys factor is 44. That makes the band 0.32 eV wide at half its height in the cold, and 0.52 eV at 300 K. The two states' parabolas cross 1.1 eV up, which is the classical barrier to capture without light. Any error in DD-RSH-CAM's gap passes into these energies. This capture is at the level (0/−1), 2.84 eV above the valence-band top and 0.49 eV below the conduction-band bottom. That isn't among the levels above, since the state at a charge of 0 misses being stable by 0.15 eV where it comes nearest. In that state, with one unpaired electron and 62% of the atoms' spin on one Al and two Te, it has 4 Te at 2.81 Å, where Mg had 4 Te at 2.78 Å."]}, "run_times": {"this_property": ["Our DFT code, r²SCAN DFPT permittivity and Born charges with their ground state (8 atoms, 54 k-points, further k-points of its own for the field's response): 31 s on 4 vCPUs (AMD EPYC).", "Our DFT code, RPA@r²SCAN dielectric matrix at one q-point with its ground state (8 atoms, 4 k-points, 1,124 empty bands, 150 eV screening cutoff): 26 s on 16 vCPUs (Intel Xeon).", "Our DFT code, DD-RSH-CAM single point (8 atoms, 32 k-points): 12 s on 16 vCPUs (AMD EPYC).", "Our DFT code, r²SCAN single point, 2 runs (8 atoms): 12 s (32 k-points) and 12 s (128 k-points) on 4 vCPUs (Intel Xeon).", "Our DFT code, r²SCAN single point with band energies, 3 runs (8 atoms): from 7 s (5×5×5 k-mesh, bands at 4 k-points) to 13 s (32 k-points, bands at 19 k-points) on 4 vCPUs (Intel Xeon), summing to 28 s.", "Our DFT code, HSE06 single point (8 atoms, 32 k-points): 16 s on 16 vCPUs (AMD EPYC).", "Our DFT code, r²SCAN DFPT Γ-point phonons, permittivity and Born charges with their ground state (8 atoms, 54 k-points, further k-points of its own for the field's response): 99 s on 4 vCPUs (Intel Xeon 6975P-C).", "pydefect, finite-size charge corrections, 18 runs: 2 to 4 s each on 4 vCPUs, summing to 46 s.", "Its runs, timed or not, include those on the perfect crystal, and the semilocal search for the defect's structures."]}}